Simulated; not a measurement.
{"formula": "BaOsO3", "space_group": "Pm-3m", "property": "surface energy and work function", "of": {"face": "(1 1 1)", "termination": "half a plane of Os, with BaO3 at 1.16 Å beneath it as cut"}, "method": {"name": "r²SCAN on a slab", "program": "dft"}, "notes": ["The cut leaves half of one plane on each side, and a face that ends in a whole plane can have very different values.", "The cut breaks 21.4 Ba–O (2.84 to 2.86 Å) and 10.7 Os–O (1.99 to 2.03 Å) bonds per nm², for the two new faces together.", "The slab is bare and stoichiometric. A learned potential (PET-OMat) chose its cut and starting positions, from which r²SCAN relaxed it.", "The values leave out spin–orbit coupling.", "The remaining notes are on the crystal's structure and ground state.", "A real form can lie above another if it is made at high pressure or temperature. DFT can also misrank two forms, as r²SCAN puts rutile above anatase, and hcp Co above bcc.", "Without a U, r²SCAN can turn an insulating oxide or halide with moments into a metal.", "The magnetic orders were compared without spin–orbit coupling, which is strong on Os, and can change which is lowest.", "r²SCAN can give a metal moments that are too large, or that the real one lacks, and can choose the wrong order."], "caution": "Some of these results are doubtful; see the notes after them.", "values": {"surface_energy_J_per_m2": null, "work_function_eV": null}, "structure": {"cell": {"a": 4.027}, "sites": [["Ba", "1a", 0, 0, 0], ["Os", "1b", 0.5, 0.5, 0.5], ["O", "3c", 0, 0.5, 0.5]], "relaxed_in": "r²SCAN", "starting_structure": "a calculated one from the Materials Project", "slab": {"atoms": 100, "thickness_A": 11.6, "surface_cell": {"a": 5.73, "b": 19.62, "gamma": 90.0}}}, "ground_state": {"method": "r²SCAN", "program": "dft", "energy_above_hull_meV_per_atom": 96, "magnetic_order": "antiferromagnetic"}, "notes_on_the_results": {"notes": ["The slab, or the cell that it's set against, may not have kept the crystal's state of spins and orbitals. So its figures are unreliable, and none is given as a value.", "The remaining notes are on the crystal's structure and ground state.", "Another structure of this formula, one built by analogy with a form of BaRuO₃, in space group P6_3/mmc, lies 46 meV per atom below the crystal.", "In its magnetic order, a distortion strains the crystal by up to 1.2%, which is averaged out in the structure that is given.", "Spin–orbit coupling takes the ground state's density of states at the Fermi level from 0.20 to 0.41 per eV per atom.", "By the formula's charges, its Os has four 5d electrons, and in an octahedron spin–orbit coupling usually leaves such an ion with no moment (J = 0). So the real crystal may well have no moments on Os, and no order of them. In our tests K₂OsBr₆ and Ba₂YIrO₆ kept their moments even with the coupling, though both are really non-magnetic (Warzanowski et al., doi:10.1103/PhysRevB.108.125120, 2023; and Hammerath et al., arXiv:1707.06027, 2017)."], "on_the_method": {"known_error": "None applies, since it gives no value."}}, "run_times": {"this_property": ["The learned potential PET-OMat, first guess at the structure, which DFT may not use (20 atoms): 12 s on 4 vCPUs (AMD EPYC).", "The learned potential PET-OMat, screening and relaxations of candidate slabs, 5 runs: from 8 s (at most 96 atoms) to 3.0 min (at most 159 atoms, 1 face) on 16 vCPUs, summing to 8.4 min.", "r²SCAN relaxation in a fixed cell, with its SCF unconverged (80 atoms, 21 k-points, spin-polarised, cell with vacuum): 2.9 min on one H100 GPU.", "r²SCAN relaxation in a fixed cell, with its SCF unconverged (80 atoms, 21 k-points, spin-polarised, cell with vacuum): 2.3 h on 16 vCPUs (AMD EPYC).", "r²SCAN relaxation in a fixed cell, out of memory (80 atoms, 21 k-points, spin-polarised, cell with vacuum): 8 s on 32 vCPUs (AMD EPYC).", "r²SCAN relaxation in a fixed cell (20 atoms, 81 k-points, spin-polarised, cell with vacuum, 5 steps): 96 s on 4 vCPUs (AMD EPYC).", "r²SCAN relaxation in a fixed cell (100 atoms, 14 k-points, spin-polarised, cell with vacuum, 8 steps): 6.9 min on 16 vCPUs (AMD EPYC).", "r²SCAN single point, 2 runs (20 atoms, spin-polarised): 81 s (980 k-points) and 5.9 min (196 k-points, cell with vacuum) on 4 vCPUs.", "r²SCAN single point, 2 runs (spin-polarised): 2.7 min (20 atoms, 840 k-points) and 5.4 min (100 atoms, 30 k-points, cell with vacuum) on 16 vCPUs.", "Together these used 43 vCPU-hours and 2.9 min of an H100.", "These runs were for 3 cuts of its faces together."]}}